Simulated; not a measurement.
{"reaction": "[RuF₄(H₂O)₂] + F⁻ ⇌ [RuF₅(H₂O)]⁻ + H₂O", "what": "Binding of F⁻, to give Ru(IV) with 5 × fluoride, at a net charge of −1", "ligand": {"name": "fluoride", "as_a_neutral_molecule": "HF", "SMILES_without_its_movable_protons,_and_with_its_donors_numbered": "[F-:1]"}, "about": "An equilibrium in water at 25 °C and infinite dilution, of the sort that decides what wet etches, cleans and polishes dissolve and keep in solution. A complex here has one central atom, and is given in its lowest form found, with whatever number of bound waters that has. Ions and ligands are crossed to fill series, so many of these species would really precipitate, polymerise or react further, or form too slowly to be seen, and none of that is considered.", "series": ["Binding of F⁻, to give M(IV) with 5 × fluoride, at a net charge of −1", "Binding of L, with a charge of −1, to give Ru(IV) with 5 × L, at a net charge of −1", "Binding of F⁻, to give Ru(IV) with n × fluoride, at a net charge of +4 − n"], "method": {"solvent": "There are two models of the water, both inside a continuum. The fuller one gives each solute 12 explicit outer waters, beyond any that are bound to its centre. The other has no outer waters. The continuum has no hydrogen bonds, and hydrates small or highly charged ions too weakly, so without outer waters a reaction that neutralises charge is often too favourable by many powers of ten.", "structures": "The learned potential OrbMol-v2, with a cheap continuum and corrections from DFT, searched the number of bound waters, the donors, the protons' places, the shape and the conformation. The lowest forms were then relaxed in B3LYP-D4 by PySCF, in C-PCM water with SMD's radii, with def2-SVP on H to F, def2-TZVP on heavier atoms (less the main groups' f functions), and diffuse functions on N, chalcogens and halogens. They were ranked by their free energy in ωB97M-V, the main method, less 8 kJ/mol for each bound water, which is our estimate of its gain from outer waters. The lowest was given outer waters, as were any close second and any likely form with one or two more bound waters, which may last only among outer ones. The lowest of those was then taken, by that method and the potential's vibrations, or by DFT's own where those were in doubt. It's used in every method. The model with no outer waters uses the form from which that cluster was begun, which needn't be its own lowest. Except under its clusters, a species is described below as it is with no outer waters.", "outer_waters": "The learned potential searched about 250 arrangements of the outer waters on that form, and B3LYP-D4 relaxed the whole of the likeliest cluster in which the solute keeps its protons and ligands. Its vibrations are from one-sided differences of DFT's forces, less the potential's estimate of their anharmonic error. A solute X has the chemical potential of X(H₂O)₁₂, less that of (H₂O)₁₂ at a twelfth of the liquid's concentration. One minimum so stands for the liquid's many arrangements. Bound waters may come off as it relaxes, which leaves more than 12 outer ones, and those further ones are subtracted at water's own chemical potential. The solute's conformation isn't searched again among the waters, so it may keep an inner hydrogen bond that they would really open. A free ligand, or an ion with only water's ligands, usually has the mean of two or three independent searches. Any CCSD(T) value with outer waters is ωB97M-V's, plus what CCSD(T) changes in the reaction without them, in which each proton is for this counted as H₃O⁺ less H₂O. There is none if a species has another form among the waters.", "free_energies": "All methods share the terms for nuclear motion: a rigid rotor with B3LYP-D4's unscaled harmonic vibrations, from differences of its forces, with Grimme's free-rotor entropy for modes under about 100 cm⁻¹. Small imaginary wavenumbers, which waters' nearly free turns often give, count as real. The terms include the spin's multiplicity and the symmetry number, which for a complex and its clusters is that of its donors on the nearest ideal polyhedron, halved if it's chiral and its ligand isn't. A linear complex has the whole molecule's, if that is larger. Other forms, conformers and orbital degeneracy aren't counted. Solutes are at 1 mol/L, and water is the pure liquid.", "stand_ins": "So it searched again, with a closed-shell element standing in for the centre, for the forms and outer waters of [RuF₅(H₂O)]⁻. DFT relaxed both results with the real element, and the second was taken if it was clearly lower or a new form.", "energies": "Final energies are single points by PySCF, in the def2-TZVPD basis with density fitting, in SMD's continuum of water at 25 °C, with SMD18's radii for Br and I and at least 2 Å for each metal. Elements past Kr have def2's scalar-relativistic core potentials, and there is no other relativity, no spin–orbit coupling and no counterpoise correction. The second continuum is C-PCM, with 1.2 times the van der Waals radii (1.32 Å for H, and at least 2.4 Å for metals) and no surface tensions. The values in a vacuum are on the same structures. There most ions with two or more negative charges don't bind their last electrons, which only the basis holds in. Open shells are unrestricted. Several fillings of the centre's open shell were tried where its levels lie close.", "water": "With outer waters, a water molecule's chemical potential is the step from (H₂O)₁₂ to (H₂O)₁₃, by the means of about 16 searches of each. Without them, it's that of one molecule in the continuum, at 55.34 mol/L.", "properties": "Charges, spins and Wiberg's bond orders are of ωB97M-V's orbitals in SMD, in intrinsic atomic orbitals that are built on the free atoms' Hartree–Fock orbitals. The frontier levels are that calculation's too, where the lowest empty one is often a diffuse state, and the dipole is about the centre of mass.", "tests": "Of 464 species that were searched again with twice the starts, 13 came out over 14 kJ/mol lower with outer waters, which is 2.5 powers of ten in a constant, and 13 as much higher. The largest fall was 25 kJ/mol. Of 925 searches of outer waters on ions that had several, 1 ended over 25 kJ/mol above their middle one, or the lower of two. Such a stray is left out, but wouldn't be noticed in a complex with a ligand, which nearly always has only one. In 189 reactions with no outer waters, ωB97M-V/def2-QZVPPD was 2.9 kJ/mol from the main method on average (4.2% of their free energies' mean size). In 189 reactions with no outer waters, ωB97M-V by Psi4 was 0.9 kJ/mol from the main method on average (1.3% of their free energies' mean size).", "runs": "The runs below include those on rival forms, whose warnings needn't apply to the forms that are used."}, "results": [{"model": "with 12 outer waters", "equation": "[RuF₄(H₂O)₂] + F⁻ ⇌ [RuF₅(H₂O)]⁻ + H₂O", "known_error": "Against 553 binding constants that were measured, or follow from measured constants, ωB97M-V's values with 12 outer waters were 2.5 powers of ten off on average (50% of their mean size), with a mean error of +1.8. The other methods' average misses were: PBE0-D3(BJ) 3.3, r²SCAN-D4 2.9, CCSD(T) 2.5 (on 131). Between like-charged cases that differ only in the ion or the ligand, the 2741 changes were off by 67% of their measured mean size, and 92% of the 1754 of a power of ten or more had the right sign. Within one oxidation state, the 2708 changes were off by 67% of their measured mean size, and 92% of the 1736 of a power of ten or more had the right sign. The check of ωB97M-V, whose marks were 2 powers of ten, 50% and 85%, was missed. For the 270 with a ligand that we class, like this one, as binding by one donor, the mean error was +0.3, with a standard deviation of 1.9. For the 16 with this case's charges, the mean error was −0.1, with a standard deviation of 2.0. For the 44 with this ligand, the mean error was +0.1, with a standard deviation of 1.5. Too few have this ion to give an error for those.", "scatter": "Independent searches of one solute's outer waters scatter by about 6 kJ/mol, which here is a standard deviation of about 1.5 in the value.", "log₁₀ K of binding": {"ωB97M-V": 1.3, "PBE0-D3(BJ)": 0.1, "r²SCAN-D4": -0.3}, "agreement": "The 3 methods differ in sign, and span 1.6, or 123% of ωB97M-V's value. They share the structures and the model of the water, whose errors aren't in that spread."}, {"model": "with no outer waters", "equation": "[RuF₄(H₂O)₂] + F⁻ ⇌ [RuF₅(H₂O)]⁻ + H₂O", "known_error": "Against 553 binding constants that were measured, or follow from measured constants, ωB97M-V's values with no outer waters were 9.3 powers of ten off on average (185% of their mean size), with a mean error of +9.3. The other methods' average misses were: PBE0-D3(BJ) 10.0, r²SCAN-D4 10.1, LC-ωPBE-D3(BJ) 10.4, CCSD(T) 9.1 (on 188). Between like-charged cases that differ only in the ion or the ligand, the 2741 changes were off by 121% of their measured mean size, and 93% of the 1754 of a power of ten or more had the right sign. Within one oxidation state, the 2708 changes were off by 120% of their measured mean size, and 93% of the 1736 of a power of ten or more had the right sign. The check of ωB97M-V, whose marks were 2 powers of ten, 50% and 85%, was missed. For the 270 with a ligand that we class, like this one, as binding by one donor, the mean error was +6.9, with a standard deviation of 5.1. For the 16 with this case's charges, the mean error was +8.7, with a standard deviation of 4.2. For the 44 with this ligand, the mean error was +14.4, with a standard deviation of 3.7. Too few have this ion to give an error for those.", "log₁₀ K of binding": {"ωB97M-V": 16.6, "PBE0-D3(BJ)": 16.4, "r²SCAN-D4": 17.4, "LC-ωPBE-D3(BJ)": 15.9}, "agreement": "The 4 methods agree in sign, and span 1.5, or 9% of ωB97M-V's value. They share the structures and the model of the water, whose errors aren't in that spread.", "in_another_continuum": {"ωB97M-V in C-PCM": 18.9}}], "free_energy's_parts_kJ_per_mol": {"ωB97M-V energy in a vacuum": -288.0, "ωB97M-V SMD solvation": 197.8, "B3LYP-D4 nuclear motion, with spin and symmetry": -4.4, "total with no outer waters": -94.6, "ωB97M-V change to the model with outer waters": 86.9, "total with 12 outer waters": -7.7}, "species": [{"species": "[RuF₄(H₂O)₂]", "spin": "triplet", "spins_tried": ["triplet", "singlet"], "ωB97M-V_⟨S²⟩": 2.008, "coordination_number": 6, "shape": "octahedral", "opposite_each_other": ["F and F", "F and H₂O", "F and H₂O"], "bonds_to_the_centre": [{"donor": "F", "B3LYP-D4_lengths_Å": [1.881, 1.881, 1.918, 1.919], "ωB97M-V_bond_orders": [0.61, 0.61, 0.54, 0.54]}, {"donor": "H₂O", "B3LYP-D4_lengths_Å": [2.067, 2.069], "ωB97M-V_bond_orders": [0.34, 0.34]}], "ωB97M-V_charges_e": {"Ru": 1.89, "F, on average": -0.59, "H₂O, on average": 0.23}, "ωB97M-V_spin_on_the_centre": 1.67, "most_positive_proton": {"on": "O", "ωB97M-V_charge_e": 0.456, "B3LYP-D4_bond_length_Å": 0.975}, "ωB97M-V_levels_eV": {"highest filled": -10.482, "lowest empty": -1.726}, "ωB97M-V_dipole_D": 13.46, "ωB97M-V_SMD_solvation_energy_kJ_per_mol": -181.0, "B3LYP-D4_zero_point_energy_kJ_per_mol": 156.3, "symmetry_number": 2, "searched": {"relaxations by the learned potential": 352, "constitutions ranked by DFT": 16, "forms that DFT began to relax": 17}, "its_clusters_with_outer_waters": [{"hydrogen_bonds_given_to_the_outer_waters": 4, "hydrogen_bonds_taken_from_them": 4, "ωB97M-V_charge_on_them_e": 0.33, "B3LYP-D4_bonds_to_the_centre_Å": {"F": [1.908, 1.923, 1.925, 1.957], "H₂O": [1.989, 2.01]}, "ωB97M-V_chemical_potential_less_that_with_no_outer_waters_kJ_per_mol": -33.3}]}, {"species": "F⁻", "spin": "singlet", "ωB97M-V_most_negative_donor's_charge_e": -1.0, "ωB97M-V_levels_eV": {"highest filled": -10.196, "lowest empty": 3.901}, "ωB97M-V_dipole_D": 0.0, "ωB97M-V_SMD_solvation_energy_kJ_per_mol": -358.7, "B3LYP-D4_zero_point_energy_kJ_per_mol": 0.0, "symmetry_number": 1, "its_clusters_with_outer_waters": [{"hydrogen_bonds_given_to_the_outer_waters": 0, "hydrogen_bonds_taken_from_them": 5, "ωB97M-V_charge_on_them_e": -0.36, "ωB97M-V_chemical_potential_less_that_with_no_outer_waters_kJ_per_mol": -73.5}, {"hydrogen_bonds_given_to_the_outer_waters": 0, "hydrogen_bonds_taken_from_them": 4, "ωB97M-V_charge_on_them_e": -0.35, "ωB97M-V_chemical_potential_less_that_with_no_outer_waters_kJ_per_mol": -68.4}, {"hydrogen_bonds_given_to_the_outer_waters": 0, "hydrogen_bonds_taken_from_them": 4, "ωB97M-V_charge_on_them_e": -0.33, "ωB97M-V_chemical_potential_less_that_with_no_outer_waters_kJ_per_mol": -70.5}]}, {"species": "[RuF₅(H₂O)]⁻", "spin": "triplet", "spins_tried": ["triplet", "singlet"], "ωB97M-V_⟨S²⟩": 2.008, "coordination_number": 6, "shape": "octahedral", "opposite_each_other": ["F and F", "F and F", "F and H₂O"], "bonds_to_the_centre": [{"donor": "F", "B3LYP-D4_lengths_Å": [1.891, 1.892, 1.925, 1.952, 1.953], "ωB97M-V_bond_orders": [0.59, 0.58, 0.53, 0.47, 0.47]}, {"donor": "H₂O", "B3LYP-D4_lengths_Å": [2.074], "ωB97M-V_bond_orders": [0.33]}], "ωB97M-V_charges_e": {"Ru": 1.91, "F, on average": -0.62, "H₂O": 0.22}, "ωB97M-V_spin_on_the_centre": 1.68, "most_positive_proton": {"on": "O", "ωB97M-V_charge_e": 0.452, "B3LYP-D4_bond_length_Å": 0.974}, "ωB97M-V_levels_eV": {"highest filled": -9.724, "lowest empty": -1.337}, "ωB97M-V_dipole_D": 9.78, "ωB97M-V_SMD_solvation_energy_kJ_per_mol": -311.1, "B3LYP-D4_zero_point_energy_kJ_per_mol": 92.8, "symmetry_number": 4, "searched": {"relaxations by the learned potential": 704, "constitutions ranked by DFT": 17, "forms that DFT began to relax": 25}, "B3LYP-D4_harmonic_wavenumbers_cm⁻¹": "131 155 171 192 203 210 223 231 254 258 408 503 522 524 540 568 586 782 1580 3703 3777", "B3LYP-D4_atoms_Å": "Ru 0.000 0.000 0.000; F 0.864 -0.236 1.667; F 0.186 -1.873 -0.404; F 1.721 0.364 -0.847; F -0.871 0.307 -1.650; F -1.722 -0.352 0.851; O -0.210 2.022 0.408; H 0.613 2.523 0.556; H -0.820 2.253 1.132", "its_clusters_with_outer_waters": [{"hydrogen_bonds_given_to_the_outer_waters": 2, "hydrogen_bonds_taken_from_them": 6, "ωB97M-V_charge_on_them_e": -0.03, "B3LYP-D4_bonds_to_the_centre_Å": {"F": [1.908, 1.911, 1.939, 1.954, 1.959], "H₂O": [1.987]}, "ωB97M-V_chemical_potential_less_that_with_no_outer_waters_kJ_per_mol": -26.3}], "the_first_cluster's_B3LYP-D4_atoms_Å": "Ru 0.000 0.000 0.000; F 0.953 -0.897 1.389; F -0.127 -1.691 -0.970; F 1.658 0.362 -0.936; F -0.952 0.873 -1.408; F -1.666 -0.411 0.945; O 0.080 1.710 1.008; H 0.935 2.199 1.220; H -0.743 2.319 1.058; O 2.330 2.850 1.702; H 2.208 3.570 2.339; H 2.609 2.051 2.233; O 2.575 2.921 -1.107; H 2.358 1.966 -1.139; H 2.599 3.095 -0.144; O -2.631 -2.417 -1.776; H -1.724 -2.184 -1.481; H -2.602 -3.374 -1.920; O -1.582 0.314 3.687; H -1.585 0.084 2.738; H -1.898 1.248 3.730; O 0.036 3.413 -2.125; H 0.949 3.345 -1.754; H -0.360 2.541 -1.935; O -2.005 3.188 1.140; H -1.908 3.936 0.497; H -2.723 2.596 0.798; O 2.764 0.531 2.975; H 2.293 -0.034 2.333; H 2.129 0.571 3.734; O -3.744 1.264 0.331; H -3.098 0.560 0.547; H -4.484 1.125 0.941; O -2.377 2.971 3.839; H -1.702 3.467 4.327; H -2.233 3.207 2.892; O -3.991 5.386 -2.080; H -3.107 5.306 -1.651; H -3.796 5.615 -3.001; O -1.570 5.072 -0.764; H -1.095 5.876 -0.504; H -0.917 4.522 -1.284; O 0.841 0.625 4.924; H -0.019 0.464 4.456; H 0.913 -0.093 5.571"}], "run_times": ["a search by a learned potential (OrbMol-v2, with a cheap continuum), with single points and forces by B3LYP-D4 in C-PCM water in PySCF, 4 runs (12 to 14 atoms): 98 to 223 s each on 8 vCPUs (AMD EPYC, Intel Xeon).", "relaxation of the likeliest forms by B3LYP-D4 in C-PCM water, in PySCF, 5 runs (9 to 14 atoms): 333 to 619 s each on 8 vCPUs (AMD EPYC, Intel Xeon).", "a search by a learned potential (OrbMol-v2, with a cheap continuum), with single points by B3LYP-D4 in C-PCM water in PySCF (3 atoms): 18 s on 8 vCPUs (AMD EPYC).", "relaxation of the likeliest forms by B3LYP-D4 in C-PCM water, in PySCF, 2 runs (3 to 9 atoms): 17 to 411 s each on 4 vCPUs (AMD EPYC).", "vibrations by B3LYP-D4 in C-PCM water, in PySCF, 2 runs (3 to 9 atoms): 5 to 226 s each on 4 vCPUs (AMD EPYC).", "def2-TZVPD single points in PySCF, in four functionals in SMD water, and in ωB97M-V also in C-PCM and a vacuum, 12 runs (1 to 14 atoms): 8 to 523 s each on 4 vCPUs (AMD EPYC, Intel Xeon).", "vibrations by B3LYP-D4 in C-PCM water, in PySCF (11 atoms): 109 s on 16 vCPUs (AMD EPYC).", "a search of outer waters by a learned potential (OrbMol-v2, with a cheap continuum), 5 runs (37 to 47 atoms): 409 to 924 s each on 32 vCPUs (AMD EPYC).", "relaxation with outer waters by B3LYP-D4 in C-PCM water, in PySCF, 6 runs (37 to 47 atoms): 219 to 1,984 s each on 16 vCPUs (AMD EPYC).", "vibrations with outer waters by B3LYP-D4 in C-PCM water, in PySCF, 7 runs (37 to 47 atoms): 590 to 1,927 s each on 32 vCPUs (AMD EPYC, Intel Xeon).", "def2-TZVPD single points in PySCF, in three functionals in SMD water, 2 runs (45 to 47 atoms): 875 to 1,104 s each on 16 vCPUs (AMD EPYC).", "single point by B3LYP-D4 in C-PCM water, in PySCF (1 atoms): 10 s on 4 vCPUs (AMD EPYC).", "def2-TZVPD single points in PySCF, in three functionals in SMD water, 3 runs (37 atoms): 510 to 528 s each on 8 vCPUs (AMD EPYC).", "a search by a learned potential (OrbMol-v2, with a cheap continuum and a closed-shell stand-in for the centre), with single points and forces by B3LYP-D4 in C-PCM water in PySCF, 2 runs (9 atoms): 122 to 136 s each on 8 vCPUs (AMD EPYC).", "a search of outer waters by a learned potential (OrbMol-v2, with a cheap continuum), with a closed-shell stand-in for the centre (45 atoms): 831 s on 32 vCPUs (AMD EPYC)."]}